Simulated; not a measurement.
{"formula": "SrCu2Zn3", "space_group": "Cmcm", "property": "Bader charges", "method": {"name": "r²SCAN, with Bader's analysis of the density", "program": "our DFT code", "known_error": "In our tests on over 100 crystals, our DFT code's and VASP's mean charges of an element differed by 0.01 e in the median, and by about 0.3 e at most, in perchlorates, where our DFT code's match a calculation with all the electrons."}, "notes": ["Sites are numbered by element in the order of the structure's list, and are given only where an element's atoms differ by 0.05 e or more.", "A Bader charge is not an oxidation state: in a salt it's usually smaller, and in an alloy it also counts how the atoms share the space.", "Our own script averages the atoms' charges, and gives any maximum of the density on a bond between two like atoms of a non-metal or metalloid to those atoms.", "Electrons between the atoms, as in an electride, count as an atom's unless the density has a maximum there."], "structure": {"cell": {"a": 10.133, "b": 8.153, "c": 5.121}, "sites": [["Sr", "4c", 0, 0.1688, 0.25], ["Cu", "8e", 0.2906, 0, 0], ["Zn", "4c", 0, 0.5685, 0.25], ["Zn", "8g", 0.1948, 0.77, 0.25]], "relaxed_in": "r²SCAN", "starting_structure": "a calculated one from the Alexandria database"}, "values": {"mean_charges_e": {"Sr": 1.34, "Cu": -0.37, "Zn": -0.2}, "charges_of_unlike_sites_e": {"Zn1": -0.14, "Zn2": -0.23}, "mean_basin_volumes_Å3": {"Sr": 19.9, "Cu": 16.1, "Zn": 17.9}}, "ground_state": {"method": "r²SCAN", "program": "our DFT code", "energy_above_hull_meV_per_atom": 0, "magnetic_order": "none"}, "run_times": {"this_property": ["Our DFT code, r²SCAN single point with Bader charges (12 atoms, 448 k-points): 13 s on 16 vCPUs (AMD EPYC)."]}}